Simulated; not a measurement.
{"formula": "LaEu4O5", "space_group": "I4/mmm", "property": "relaxed structure and formation energy", "method": {"name": "r²SCAN", "program": "dft", "known_error": "On oxides and halides in our tests, it missed measured formation enthalpies by 0.07 eV per atom and volumes by 1% on average. Its competing phases and elements may have used any of our builds. Put on one zero, their energies agreed within 0.13 meV per atom in nine of ten, but about one magnetic run in fifty ended in another state."}, "notes": ["A learned potential took the relaxation's first steps, and DFT finished it. No distortion of lower symmetry was looked for, except any that an order of spins or orbitals brings, so the crystal may be unstable against one.", "The hull is built from a list of measured and predicted phases of these elements, in the same method. Most of those were relaxed by a learned potential and then loosely by DFT, which in a few left the potential's cell as it was.", "The states at the Fermi level are averaged over about 0.1 eV.", "A label such as Eu1 counts that element's sites, in the structure's order.", "Our list of phases has no other structure of this formula, so none was compared.", "r²SCAN puts Eu's filled 4f levels too high, which narrows the gap of a compound of divalent Eu or closes it, and its volume can be 5% too small.", "Without a U, r²SCAN can turn an insulating oxide or halide with moments into a metal.", "r²SCAN can choose the wrong magnetic order in a metal."], "caution": "Some of these results are doubtful; see the notes after them.", "values": {"formation_energy_eV_per_atom": -3.032, "energy_above_hull_meV_per_atom": 10, "cohesive_energy_eV_per_atom": 5.72, "band_gap_eV": 0.0, "states_at_fermi_level_per_eV_per_atom": 0.3, "unenhanced_sommerfeld_coefficient_mJ_per_K2_per_mol_of_atoms": 0.71, "density_g_per_cm3": 8.44, "volume_Å3_per_atom": 16.27, "magnetic_order": "antiferromagnetic", "kind_of_order_is_decided_in_this_method": false, "net_moment_μB_per_formula_unit": 0.0, "dimensions_of_bonding": 3, "is_polar": false, "nearest_neighbours_Å": {"Eu–O": 2.49, "La–O": 2.53}, "neighbours": {"La": "6 O (4 at 2.53 and 2 at 2.54 Å) [LaO₆ octahedron]", "Eu1": "6 O (1 at 2.52 and 5 at 2.53 Å) [EuO₆ octahedron]", "Eu2": "6 O (1 at 2.49, 4 at 2.53 and 1 at 2.58 Å) [EuO₆ octahedron]", "O1": "4 La at 2.53 Å and 2 Eu at 2.58 Å", "O2": "5 Eu at 2.53 Å and 1 La at 2.54 Å", "O3": "6 Eu (1 at 2.49, 1 at 2.52 and 4 at 2.53 Å)"}, "shortest_distances_of_other_pairs_Å": {"Eu–Eu": 3.56, "La–La": 3.58, "La–Eu": 3.62}, "lowest_mixture_of_other_formulas": [{"formula": "EuO", "space_group": "Fm-3m", "share_of_atoms": 0.7, "formation_energy_eV_per_atom": -3.03, "structure_is_from": "the Materials Project"}, {"formula": "La2O3", "space_group": "P-3m1", "share_of_atoms": 0.25, "formation_energy_eV_per_atom": -3.683, "structure_is_from": "the Materials Project"}, {"formula": "Eu", "share_of_atoms": 0.05}], "energy_above_that_mixture_meV_per_atom": 10}, "structure": {"cell": {"a": 3.585, "c": 25.32}, "sites": [["La", "2a", 0, 0, 0], ["Eu", "4e", 0, 0, 0.2005], ["Eu", "4e", 0, 0, 0.3981], ["O", "2b", 0, 0, 0.5], ["O", "4e", 0, 0, 0.1005], ["O", "4e", 0, 0, 0.2998]], "relaxed_in": "r²SCAN", "before_relaxation": {"source": "a calculated one, made by putting other elements into a structure from the Materials Project or the Crystallography Open Database and relaxing it with the learned potential PET-OMat", "space_group": "I4/mmm", "cell": {"a": 3.602, "c": 25.443}, "sites": [["La", "2a", 0, 0, 0], ["Eu", "4e", 0, 0, 0.2002], ["Eu", "4e", 0, 0, 0.3991], ["O", "2b", 0, 0, 0.5], ["O", "4e", 0, 0, 0.1007], ["O", "4e", 0, 0, 0.2998]]}}, "notes_on_the_results": {"notes": ["Through its 6 O, La shares edges with 4 La and 8 Eu, and corners with 4 La (La–O–La 180°) and 2 Eu. Through its 6 O, Eu1 shares edges with 12 Eu, and corners with 1 La and 5 Eu (Eu–O–Eu 180°). Through its 6 O, Eu2 shares edges with 4 La and 8 Eu, and corners with 6 Eu (Eu–O–Eu 178 to 180°).", "The formation energy is relative to double hcp La, distorted bcc Eu (antiferromagnetic in r²SCAN) and O₂ molecules.", "The magnetic order is undecided, since the lowest states are too close to rank with confidence."]}, "run_times": {"relaxation_and_ground_state": ["r²SCAN single point, 25 runs (spin-polarised): from 6 s (10 atoms, 128 k-points, light settings) to 54 s (20 atoms, 288 k-points) on 4 vCPUs, summing to 9.0 min.", "r²SCAN single point (40 atoms, 128 k-points, spin-polarised, light settings): 87 s on 16 vCPUs (Intel Xeon).", "r²SCAN relaxation (10 atoms, 256 k-points, spin-polarised, 5 steps): 38 s on 4 vCPUs (Intel Xeon).", "r²SCAN relaxation (10 atoms, 256 k-points, spin-polarised, 4 steps): 23 s on 16 vCPUs (Intel Xeon).", "r²SCAN single point with band energies (20 atoms, 288 k-points, bands at 96 k-points, spin-polarised): 2.7 min on 4 vCPUs (Intel Xeon 6975P-C).", "Together these used 79 vCPU-minutes."]}}